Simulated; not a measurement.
{"formula": "CsPdF3", "space_group": "Pm-3m", "property": "refractive index and optical absorption", "method": {"name": "r²SCAN by independent particles, moved to HSE06's gap, without excitons, local fields, phonons or spin–orbit coupling", "program": "dft", "known_error": "We have no test on magnets, and in our tests on 54 other crystals with direct gaps over 1.2 eV, it missed the refractive index measured below the gap by 3% on average."}, "notes": ["In a magnet one shift for all transitions is crude, and those within an ion's own shell, which colour many such crystals, are missing.", "The onsets share the error of HSE06's gap. In our one test on a magnet of a 4d or 5d metal HSE06's gap was about 2 eV wider than the measured one, and in 44 magnetic insulators of 3d metals it missed by 0.7 eV on average.", "The remaining notes are on the crystal's structure and ground state.", "r²SCAN can choose the wrong magnetic order, or give one to a crystal that really has none."], "caution": "The crystal's structure or ground state is in some doubt; see the notes after the results.", "structure": {"cell": {"a": 4.37}, "sites": [["Cs", "1a", 0, 0, 0], ["Pd", "1b", 0.5, 0.5, 0.5], ["F", "3c", 0, 0.5, 0.5]], "relaxed_in": "r²SCAN", "starting_structure": "a calculated one from the Open Quantum Materials Database"}, "values": {"refractive_index_at_long_wavelengths": 1.9, "electronic_permittivity": 3.62, "refractive_index_at_589_nm": 2.0, "abbe_number": 11, "onset_of_direct_absorption_at_1_per_μm_eV": 4.04, "onset_above_band_gap_eV": 0.41, "onset_of_direct_absorption_at_10_per_μm_eV": 4.06, "direct_absorption_at_589_nm_per_μm": 0, "efficiency_of_an_ideal_solar_cell_0.5_μm_thick_by_direct_absorption_percent": 0.0}, "ground_state": {"method": "r²SCAN", "program": "dft", "energy_above_hull_meV_per_atom": 0, "magnetic_order": "antiferromagnetic"}, "notes_on_the_results": {"notes": ["Every transition is moved up by 1.89 eV, which makes the least direct gap 4.00 eV, as in HSE06. The band gap in HSE06 is 3.63 eV, and without phonons nothing is absorbed between the two.", "The transition across r²SCAN's least direct gap is forbidden or nearly so: its Kane energy 2|p|²/m is under 0.01 eV. No transition at that point up to 3.0 eV higher has a mean Kane energy of 1 eV. But absorption is strong just above that gap, so the transition across the least direct gap doesn't describe the edge.", "Up to 11 eV, the mean ε₂, smoothed by 0.1 eV, has peaks of 15 at 4.2 eV, 0.29 at 6.6 eV, 1.6 at 7.9 eV and 0.91 at 9.6 eV.", "The remaining notes are on the crystal's structure and ground state.", "Without a U, the gap in r²SCAN of a compound with moments on an open d shell can be several times too narrow."]}, "run_times": {"this_property": ["HSE06 single point (10 atoms, 4×4×4 k-mesh, spin-polarised): 12 s on 16 vCPUs (AMD EPYC).", "r²SCAN single point with independent-particle optics (10 atoms, 6×6×6 k-mesh, 93 bands, k·p interpolation between the k-points, spin-polarised): 46 s on 4 vCPUs (Intel Xeon).", "r²SCAN single point with independent-particle optics (10 atoms, 6×6×6 k-mesh, 1 k-point for the optics, 26 empty bands, spin-polarised): 23 s on 4 vCPUs (Intel Xeon).", "Together these used 7.8 vCPU-minutes."]}}